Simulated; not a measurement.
{"title": "On fluorinated bixbyite In₂O₃(111), with 3.4 F per nm², one In atom takes 1 HCOO in exchange for the surface's halide", "sort": "ligand exchange", "process": "A model of a step in thermal atomic layer etching. Materials and reagents are varied systematically, so this pair needn't be a known or workable etch.", "surface": "fluorinated bixbyite In₂O₃(111), with 3.4 F per nm². The reacting atom is one of the top In atoms, chosen for its bonds to F. It starts with 3 O and 3 F as neighbours, of which no F is terminal.", "notation": "Each energy is that of its equation's right side less the left, so it's negative where energy is released. What isn't in square brackets is a gas.", "series": [{"series": "On fluorides and fluorinated surfaces, a metal atom takes 1 HCOO in exchange for the surface's halide", "what_changes": "the surface", "here": "fluorinated bixbyite In₂O₃(111), with 3.4 F per nm²"}, {"series": "On fluorinated bixbyite In₂O₃(111), with 3.4 F per nm², one In atom takes 1 of an anionic ligand in exchange for the surface's halide", "what_changes": "the ligand", "here": "HCOO"}, {"series": "On fluorinated bixbyite In₂O₃(111), with 3.4 F per nm², one In atom takes one HCOO after another", "what_changes": "their number", "here": 1}], "method": {"slab": "The slab was cut from the bulk crystal, with 3 trilayers, of which the lowest is held. Some of the top layer's O were each exchanged for two F, at places that were sought with the learned potential PET-MAD and ranked in r²SCAN+rVV10. Its back has the same ending, which is held too. For this record DFT relaxed all but the 43 held atoms of the slab's 126 (In₄₈O₆₆F₁₂), in a periodic cell of 14.32 by 14.32 Å at 120° (1.78 nm²) that is 27.5 Å high.", "dft": "Plane-wave PAW DFT in our DFT code, with a cutoff of 570 eV (around which the plane waves fade out), a 2×2 mesh of k-points shifted from Γ by 0.5 and 0.5 of a step, Gaussian smearing of 0.02 eV and a dipole correction. Each gas is one molecule in a box, at the same cutoff. Structures were converged on r²SCAN+rVV10's own forces, to 0.03 eV/Å unless a doubt says otherwise, by our optimiser, in which a learned potential only chooses the next point. Each energy is then a single point with a search for lower electronic states, magnetic ones included. The values in HSE06-D3(BJ), rev-vdW-DF2, RPBE and ωB97M-V are such single points on r²SCAN+rVV10's structures, and not those methods' own minima or saddles. RPBE has no dispersion term, so can put a state that dispersion binds, as it does a large adsorbed molecule, far too high.", "search": "Each changed surface was searched with the potential PET-MAD-S 1.6, learned from r²SCAN without spin, with D3(BJ) added, in 144 to 576 relaxations from random starts, short hot dynamics, ligands placed anew and hops of anions. Only forms in which every ligand is whole and bonded to the reacting atom, and no other metal atom has moved by over 1.6 Å, were counted. Those counts include a deeper search, from new starts and with more moves of anions, for the surface without its In atom and 3 F. The vacancy was also searched without the limit on moves, which gained 0.1 eV at most. Molecules' shapes and spins were searched with the learned potential OrbMol-v2. DFT relaxed the lowest one or few of each, and its own lowest is given. A lower form may exist."}, "known_errors": ["This sort missed our check against the temperatures at which chlorosilanes and TiCl₄ begin to etch fluoride powders, which tests only an order. Over 17 cases, the energy of an atom's whole removal from one flat face in r²SCAN+rVV10 put 28 of 38 like pairs (74%) in the measured order, where the mark was 75% and chance gives 50%. Those cases rest on seven slabs, and no other ligand or sort of surface was tested.", "A search with twice the effort and another seed led DFT to a form of one of the changed surfaces over 0.1 eV lower in 11 of 46 repeated cases (by up to 1.33 eV). Those repeats were made without any deeper search. On halides, slabs with 1.5 to 2.1 times the atoms changed 12 cases' energies by 0.076 eV on average (2.1% of their mean size), and by at most 0.22. VASP, on the same structures and where it found the same total moments, changed 26 cases' energies by 0.035 eV on average (1.3% of their mean size), and by at most 0.18. A finer k-mesh changed 24 cases' energies by 0.007 eV on average (0.2% of their mean size), and by at most 0.08.", "With two or more ligands on the atom, one search alone can miss a far lower form. ", "Molecules and crystals passed our check of the changes between like cases, against measured or tabulated enthalpies, which include the vibrations that these energies lack. r²SCAN+rVV10's mean errors, with their shares of the enthalpies' mean size, were 0.17 eV (5%) for 19 sublimations of halides, 0.10 eV (9%) for 13 gaseous dimers and adducts, 0.31 eV (33%) for 9 gas reactions that each exchange two to four F for Cl (half of it from InF₃ alone) and 0.33 eV (35%) for 4 reactions that form gaseous acetylacetonates. In the first two groups its values mostly lie above the enthalpies. On r²SCAN+rVV10's structures the four shares were 4, 8, 50 and 52% in HSE06-D3(BJ); 11, 10, 39 and 46% in rev-vdW-DF2; 43, 42, 41 and 53% in RPBE; 4, 5, 35 and 24% in ωB97M-V.", "Energies are electronic ones, extrapolated to no smearing, with no zero-point, thermal or entropy terms and no spin–orbit coupling. They hold for this slab and coverage, and the slab's size wasn't varied for this case.", "These are differences between minima. No barrier was calculated, nor any decomposition of the ligands, and each gas is the one written molecule, though some would condense or form larger ones."], "values": [{"quantity": "energy to take up the last ligand from its acid", "definition": "[the starting surface] + HCOOH → [the surface with 1 HCOO on its In atom and 1 F fewer] + HF", "eV": {"r²SCAN+rVV10": -0.04, "HSE06-D3(BJ)": -0.11, "rev-vdW-DF2": 0.07, "RPBE": 0.48, "ωB97M-V": -0.11}, "agreement": "The 4 methods with dispersion disagree on the sign, and span 0.18 eV. RPBE, without dispersion, has the opposite sign to r²SCAN+rVV10."}, {"quantity": "energy for the atom to leave with its ligands", "definition": "[the surface with 1 HCOO on its In atom and 1 F fewer] → [the surface without its In atom and 3 F] + InF₂(HCOO)", "eV": {"r²SCAN+rVV10": 6.05, "HSE06-D3(BJ)": 5.67, "rev-vdW-DF2": 4.91, "RPBE": 2.97, "ωB97M-V": 6.17}, "agreement": "The 4 methods with dispersion agree on the sign, and span 1.26 eV, or 21% of r²SCAN+rVV10's value. RPBE, without dispersion, has the same sign as r²SCAN+rVV10."}, {"quantity": "energy for the atom to leave as its plain halide", "definition": "[the starting surface] → [the surface without its In atom and 3 F] + InF₃", "eV": {"r²SCAN+rVV10": 6.65, "HSE06-D3(BJ)": 6.17, "rev-vdW-DF2": 5.54, "RPBE": 3.88, "ωB97M-V": 6.68}, "agreement": "The 4 methods with dispersion agree on the sign, and span 1.14 eV, or 17% of r²SCAN+rVV10's value. RPBE, without dispersion, has the same sign as r²SCAN+rVV10."}, {"quantity": "energy of the whole removal from this site", "definition": "[the starting surface] + HCOOH → [the surface without its In atom and 3 F] + InF₂(HCOO) + HF", "eV": {"r²SCAN+rVV10": 6.01, "HSE06-D3(BJ)": 5.57, "rev-vdW-DF2": 4.98, "RPBE": 3.45, "ωB97M-V": 6.06}, "agreement": "The 4 methods with dispersion agree on the sign, and span 1.08 eV, or 18% of r²SCAN+rVV10's value. RPBE, without dispersion, has the same sign as r²SCAN+rVV10."}], "notes": ["In the search for the surface with 1 HCOO on its In atom and 1 F fewer, the learned potential met a form 0.54 eV below its own lowest, in which a ligand was no longer bonded to the reacting atom, and which DFT didn't calculate. That form was passed over, so the state may be metastable."], "states": {"about": "All of these are r²SCAN+rVV10's, unless a key names another method. An atom's number is its place in the cell, and a bonded neighbour is any atom within about 1.3 times the sum of the covalent radii. A slab's gap and edges are those of the whole thin slab at its k-points, surface states and underside included, so they aren't the material's own. Those points omit Γ, so they can overstate even the slab's gap, and serve only to compare states. Where a molecule has no bound empty level, its LUMO is a state of its box. The dipole is the whole cell's, and is positive where its positive end is on top. Numbers differ from state to state. Positions are those of the reacting atom, its ligands and their bonded neighbours, or of the atoms around a vacancy, with the vacuum along +z.", "each": [{"state": "the starting surface", "formula": "In₄₈O₆₆F₁₂", "bonded_neighbours_Å": {"In102": "O85 2.11, O86 2.11, O84 2.11, F122 2.22, F123 2.22, F121 2.22"}, "bonds_that_tie_it_to_the_surface_Å": {"In102": [2.11, 2.11, 2.11, 2.22, 2.22, 2.22]}, "bader_charges_e": {"In102": 2.03}, "gap_eV": {"r²SCAN+rVV10": 1.99, "HSE06-D3(BJ)": 2.96}, "band_edges_from_the_vacuum_eV": {"r²SCAN+rVV10": {"highest_filled": -7.25, "lowest_empty": -5.26}, "HSE06-D3(BJ)": {"highest_filled": -7.94, "lowest_empty": -4.98}}, "dipole_e_Å": 0.04, "positions_Å": "O84 15.99 0.97 12.30; O85 14.33 -1.93 12.30; O86 12.65 0.96 12.30; In102 14.32 0.00 13.16; F121 14.38 1.89 14.32; F122 12.66 -0.89 14.32; F123 15.92 -0.99 14.32"}, {"state": "the surface with 1 HCOO on its In atom and 1 F fewer", "formula": "In₄₈CHO₆₈F₁₁", "other_starts_relaxed_by_dft_lie_higher_by_eV": [0.14, 0.15, 0.15], "bonded_neighbours_Å": {"In102": "O84 2.09, O86 2.10, O85 2.11, O128 2.26, F121 2.23, F122 2.24"}, "bonds_that_tie_it_to_the_surface_Å": {"In102": [2.09, 2.1, 2.11, 2.23, 2.24]}, "ligands'_bonds_to_metal_atoms_Å": ["HCOO: O126–In111 2.20, O128–In101 2.45, O128–In102 2.26"], "rise_from_its_starting_place_Å": -0.04, "bader_charges_e": {"In102": 2.0, "O126": -1.21, "O128": -1.3, "sum over the ligands": -0.69}, "gap_eV": {"r²SCAN+rVV10": 2.0, "HSE06-D3(BJ)": 2.96}, "band_edges_from_the_vacuum_eV": {"r²SCAN+rVV10": {"highest_filled": -7.01, "lowest_empty": -5.02}, "HSE06-D3(BJ)": {"highest_filled": -7.7, "lowest_empty": -4.74}}, "dipole_e_Å": 0.25, "positions_Å": "O84 16.00 0.98 12.27; O85 14.36 -1.94 12.27; O86 12.63 0.92 12.38; In101 12.55 -3.04 13.09; In102 14.37 -0.01 13.13; In111 10.74 0.23 13.54; F121 14.41 1.85 14.35; F122 16.04 -0.97 14.28; O126 11.51 -0.14 15.56; C127 12.56 -0.80 15.64; O128 13.20 -1.24 14.62; H129 12.96 -1.03 16.63"}, {"state": "HCOOH", "formula": "CH₂O₂", "bonded_neighbours_Å": {"H1": "O2 0.97"}, "bader_charges_e": {"H1": 0.59, "O4": -1.21}}, {"state": "HF", "formula": "HF", "bonded_neighbours_Å": {"H1": "F2 0.92"}, "bader_charges_e": {"H1": 0.72, "F2": -0.72}}, {"state": "the surface without its In atom and 3 F", "formula": "In₄₇O₆₆F₉", "other_starts_relaxed_by_dft_lie_higher_by_eV": [0.38, 0.4, 0.47], "bonded_neighbours_Å": {"O86": "In110 2.06, In61 2.08, In100 2.13", "O85": "In109 2.06, In59 2.08, In101 2.13", "O84": "In108 2.06, In60 2.08, In99 2.13", "F120": "In110 2.12, In101 2.21", "F121": "In109 2.12, In99 2.21", "In110": "O86 2.06, O92 2.15, O89 2.15, O117 2.16, F120 2.12", "In109": "O85 2.06, O91 2.15, O88 2.15, O119 2.16, F121 2.12", "In108": "O84 2.06, O90 2.15, O87 2.15, O118 2.16, F122 2.12"}, "gap_eV": {"r²SCAN+rVV10": 1.71, "HSE06-D3(BJ)": 2.71}, "dipole_e_Å": 0.43, "positions_Å": "O84 16.06 0.93 12.23; O85 14.26 -1.97 12.23; O86 12.65 1.04 12.23; In108 16.14 2.71 13.27; In109 15.75 -2.93 13.27; In110 11.07 0.22 13.27; F120 12.13 -1.15 14.48; F121 16.41 -1.32 14.48"}, {"state": "InF₂(HCOO)", "formula": "InCHO₂F₂", "bonded_neighbours_Å": {"In1": "F2 1.93, F3 1.93, O6 2.18, O4 2.19, C5 2.50"}, "bader_charges_e": {"In1": 2.01, "F2": -0.7, "F3": -0.7, "O4": -1.2, "O6": -1.2}, "homo_lumo_gap_eV": {"r²SCAN+rVV10": 5.44, "HSE06-D3(BJ)": 6.67}, "positions_Å": "In1 8.57 9.72 7.95; F2 8.72 10.57 9.67; F3 9.13 10.62 6.34; O4 8.89 7.56 7.96; C5 7.64 7.40 7.80; O6 6.86 8.39 7.72; H7 7.23 6.39 7.74"}, {"state": "InF₃", "formula": "InF₃", "bonded_neighbours_Å": {"In1": "F4 1.92, F3 1.92, F2 1.92"}, "bader_charges_e": {"In1": 2.05, "F4": -0.68}}]}, "run_times": ["r²SCAN+rVV10 relaxation in our DFT code, with the learned potential PET-MAD choosing the steps, 13 runs (122 to 129 atoms): 87 to 599 s each on 16 vCPUs (AMD EPYC, Intel Xeon).", "r²SCAN+rVV10 single point in our DFT code, with a search for lower electronic states, 13 runs (122 to 129 atoms): 194 to 782 s each on 16 vCPUs (AMD EPYC, Intel Xeon).", "search for low forms with the learned potential PET-MAD and D3(BJ), 5 runs (122 to 129 atoms): 1,431 to 3,901 s each on 16 vCPUs (AMD EPYC, Intel Xeon).", "search for low forms with the learned potential PET-MAD and D3(BJ) (126 atoms): 1,986 s on 32 vCPUs (AMD EPYC).", "rev-vdW-DF2 single point in our DFT code, with a search for lower electronic states, 4 runs (122 to 129 atoms): 163 to 225 s each on 16 vCPUs (AMD EPYC, Intel Xeon).", "RPBE single point in our DFT code, with a search for lower electronic states, 4 runs (122 to 129 atoms): 143 to 189 s each on 16 vCPUs (AMD EPYC).", "HSE06-D3(BJ) single point in our DFT code, with a search for lower electronic states, 2 runs (122 to 126 atoms): 30 to 31 s each on one H200.", "ωB97M-V single point in our DFT code, with a search for lower electronic states, 2 runs (122 to 126 atoms): 99 to 112 s each on one H200.", "HSE06-D3(BJ) single point in our DFT code, with a search for lower electronic states (129 atoms): 1,947 s on 32 vCPUs (AMD EPYC 9755).", "ωB97M-V single point in our DFT code, with a search for lower electronic states (129 atoms): 6,757 s on 32 vCPUs (AMD EPYC 9755).", "search for a molecule's low forms with the learned potential OrbMol-v2, 4 runs (2 to 7 atoms): 11 to 20 s each on 8 vCPUs (AMD EPYC).", "r²SCAN+rVV10 relaxation of a molecule in our DFT code, with the learned potential OrbMol-v2 choosing the steps, 4 runs (2 to 7 atoms): 12 to 66 s each on 16 vCPUs (AMD EPYC, Intel Xeon).", "r²SCAN+rVV10 single point of a molecule in our DFT code, with a search for lower electronic states, 4 runs (2 to 7 atoms): 32 to 138 s each on 8 vCPUs (AMD EPYC, Intel Xeon).", "rev-vdW-DF2 single point of a molecule in our DFT code, with a search for lower electronic states, 4 runs (2 to 7 atoms): 18 to 67 s each on 8 vCPUs (AMD EPYC, AMD EPYC 9755).", "RPBE single point of a molecule in our DFT code, with a search for lower electronic states, 4 runs (2 to 7 atoms): 9 to 25 s each on 8 vCPUs (AMD EPYC, AMD EPYC 9755).", "HSE06-D3(BJ) single point of a molecule in our DFT code, with a search for lower electronic states, 3 runs (2 to 5 atoms): 19 to 28 s each on 8 vCPUs (AMD EPYC).", "ωB97M-V single point of a molecule in our DFT code, with a search for lower electronic states, 3 runs (2 to 5 atoms): 58 to 72 s each on 8 vCPUs (AMD EPYC).", "HSE06-D3(BJ) single point in our DFT code, with a search for lower electronic states (122 atoms): 34 s on one H100.", "ωB97M-V single point in our DFT code, with a search for lower electronic states (122 atoms): 114 s on one H100.", "HSE06-D3(BJ) single point of a molecule in our DFT code, with a search for lower electronic states (7 atoms): 42 s on 16 vCPUs (Intel Xeon).", "ωB97M-V single point of a molecule in our DFT code, with a search for lower electronic states (7 atoms): 101 s on 16 vCPUs (AMD EPYC)."]}